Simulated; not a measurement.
{"formula": "Mg2PdAg5", "space_group": "Pbam", "property": "Bader charges", "method": {"name": "r²SCAN, with Bader's analysis of the density", "program": "our DFT code", "known_error": "In our tests on over 100 crystals, our DFT code's and VASP's mean charges of an element differed by 0.01 e in the median, and by about 0.3 e at most, in perchlorates, where our DFT code's match a calculation with all the electrons."}, "notes": ["A Bader charge is not an oxidation state: in a salt it's usually smaller, and in an alloy it also counts how the atoms share the space.", "Our own script averages the atoms' charges, and gives any maximum of the density on a bond between two like atoms of a non-metal or metalloid to those atoms.", "Electrons between the atoms, as in an electride, count as an atom's unless the density has a maximum there."], "structure": {"cell": {"a": 5.822, "b": 11.632, "c": 4.011}, "sites": [["Mg", "4g", 0.2259, 0.1169, 0], ["Pd", "2b", 0, 0, 0.5], ["Ag", "2d", 0, 0.5, 0.5], ["Ag", "4g", 0.2378, 0.3724, 0], ["Ag", "4h", 0.0172, 0.7498, 0.5]], "relaxed_in": "r²SCAN", "starting_structure": "a calculated one from the Alexandria database"}, "values": {"mean_charges_e": {"Mg": 1.58, "Pd": -0.9, "Ag": -0.45}, "mean_basin_volumes_Å3": {"Mg": 6.0, "Pd": 21.9, "Ag": 20.4}}, "ground_state": {"method": "r²SCAN", "program": "our DFT code", "energy_above_hull_meV_per_atom": 27, "magnetic_order": "none"}, "run_times": {"this_property": ["Our DFT code, r²SCAN single point with Bader charges (16 atoms, 324 k-points): 20 s on 16 vCPUs (AMD EPYC)."]}}